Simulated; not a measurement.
{"formula": "C20H26N4O6", "space_group": "P-1", "property": "relaxed structure and formation energy", "method": {"name": "r²SCAN+rVV10", "program": "dft", "known_error": "On molecular and organic crystals with hydrogen in our tests, none with a Hubbard U, it put 14 formation energies 0.1 eV per atom below their measured enthalpies, and made volumes 5% too small, on average. Its competing phases and elements may have used any of our builds. Put on one zero, their energies agreed within 0.13 meV per atom in nine of ten, but about one magnetic run in fifty ended in another state."}, "notes": ["The hull is built from a list of measured and predicted phases of these elements, in the same method. Most of those were relaxed by a learned potential and then loosely by DFT, which in a few left the potential's cell as it was.", "The formation energy leaves out zero-point energy, which matters with so much hydrogen, and in our tests those of compounds rich in N–H bonds lay 0.06 to 0.19 eV per atom below their measured enthalpies.", "The cohesive energy is relative to free atoms, and not to free molecules.", "An organic compound can lie far above the hull and still keep, since its bonds change only over high barriers.", "The groups are judged by their atoms' distances, and leave out bonds to metals.", "A label such as C1 counts that element's sites, in the structure's order.", "The formation energy is relative to graphite, H₂ molecules, O₂ molecules and N₂ molecules.", "Our list of phases has no other structure of this formula, so none was compared.", "In a crystal of molecules, the gap in r²SCAN+rVV10 was typically 35 to 45% narrower than by G₀W₀ in our tests."], "values": {"formation_energy_eV_per_atom": -0.324, "energy_above_hull_meV_per_atom": 139, "cohesive_energy_eV_per_atom": 4.81, "band_gap_eV": 3.31, "gap_is_direct": false, "least_direct_gap_eV": 3.34, "density_g_per_cm3": 1.47, "volume_Å3_per_atom": 8.46, "magnetic_order": "none", "covalent_groups_of_non_metals_per_formula_unit": {"C8H14O4": 1, "C6H6N2O": 2}, "dimensions_of_bonding": 0, "is_polar": false, "nearest_neighbours_Å": {"H–N": 1.02, "H–O": 1.03, "C–H": 1.08, "C–O": 1.22, "C–N": 1.33, "C–C": 1.39}, "neighbours": {"C1": "2 O at 1.22 and 1.32 Å (124° apart) and 1 C at 1.50 Å", "C2, C5 and C8": "2 H at 1.09 to 1.10 Å (105 to 106° apart) and 2 C at 1.50 to 1.53 Å (C–C–C 110 to 117°)", "C3 and C4": "1 H at 1.08 Å and 2 C at 1.39 to 1.40 Å (C–C–C 119°)", "C6 and C9": "1 H at 1.08 to 1.09 Å, 1 N at 1.33 to 1.34 Å and 1 C at 1.39 Å (N–C–C 122 to 123°)", "C7": "3 C (1 at 1.39, 1 at 1.40 and 1 at 1.48 Å)", "C10": "1 O at 1.25 Å, 1 N at 1.34 Å and 1 C at 1.48 Å", "H1, H2, H3, H5, H8, H9, H10, H11, H12 and H13": "1 C at 1.08 to 1.10 Å", "H4 and H7": "1 N at 1.02 to 1.03 Å, facing 1 O at 1.86 to 1.93 Å (N–H···O 154 to 175°)", "H6": "1 O at 1.03 Å, facing 1 N at 1.61 Å (O–H···N 176°)", "O1 and O3": "1 C at 1.22 to 1.25 Å", "O2": "1 H at 1.03 Å and 1 C at 1.32 Å", "N1": "2 H at 1.02 and 1.03 Å (118° apart) and 1 C at 1.34 Å", "N2": "2 C at 1.33 and 1.34 Å (119° apart)"}, "lowest_mixture_of_other_formulas": [{"formula": "NH3·H2O", "space_group": "Pbca", "share_of_atoms": 0.5, "formation_energy_eV_per_atom": -0.675}, {"formula": "C", "share_of_atoms": 0.348}, {"formula": "H2O", "space_group": "R-3", "share_of_atoms": 0.107, "formation_energy_eV_per_atom": -1.067, "structure_is_from": "the Materials Project"}, {"formula": "CH4", "space_group": "I-43m", "share_of_atoms": 0.045, "formation_energy_eV_per_atom": -0.258, "structure_is_from": "the Materials Project"}], "energy_above_that_mixture_meV_per_atom": 139}, "structure": {"cell": {"a": 5.017, "b": 5.311, "c": 18.057, "alpha": 95.81, "beta": 97.57, "gamma": 91.71}, "sites": [["C", "2i", 0.0453, 0.133, 0.348], ["C", "2i", 0.1183, 0.8466, 0.5878], ["C", "2i", 0.1441, 0.2952, 0.8184], ["C", "2i", 0.1803, 0.1299, 0.8731], ["C", "2i", 0.2904, 0.6183, 0.5798], ["C", "2i", 0.31, 0.2811, 0.7625], ["C", "2i", 0.3825, 0.9557, 0.8706], ["C", "2i", 0.414, 0.6128, 0.5069], ["C", "2i", 0.4638, 0.0475, 0.1883], ["C", "2i", 0.443, 0.7755, 0.9276], ["H", "2i", -0.0233, 0.8531, 0.5365], ["H", "2i", -0.0098, 0.4338, 0.818], ["H", "2i", 0.0557, 0.1391, 0.918], ["H", "2i", 0.0534, 0.7573, 0.9508], ["H", "2i", 0.1672, 0.4447, 0.5802], ["H", "2i", 0.3149, 0.9236, 0.3076], ["H", "2i", 0.2829, 0.5833, 0.0038], ["H", "2i", 0.2441, 1.0217, 0.5931], ["H", "2i", 0.2545, 0.6157, 0.4593], ["H", "2i", 0.2854, 0.4086, 0.7191], ["H", "2i", 0.3083, 0.1831, 0.1942], ["H", "2i", 0.4495, 0.6238, 0.6278], ["H", "2i", 0.465, 0.2111, 0.4921], ["O", "2i", 0.032, 0.2728, 0.2981], ["O", "2i", 0.2071, 0.9409, 0.3523], ["O", "2i", 0.3307, 0.3164, 0.0627], ["N", "2i", 0.2481, 0.7196, 0.9678], ["N", "2i", 0.4994, 0.8889, 0.2409]], "relaxed_in": "r²SCAN+rVV10", "before_relaxation": {"source": "a measured one from the Crystallography Open Database", "space_group": "P-1", "cell": {"a": 5.029, "b": 5.44, "c": 18.754, "alpha": 93.06, "beta": 94.81, "gamma": 90.74}, "sites": [["C", "2i", 0.0131, 0.1239, 0.3452], ["C", "2i", 0.1492, 0.8572, 0.5913], ["C", "2i", 0.167, 0.3009, 0.8216], ["C", "2i", 0.1985, 0.137, 0.8752], ["C", "2i", 0.2966, 0.6207, 0.5793], ["C", "2i", 0.3336, 0.286, 0.767], ["C", "2i", 0.3963, 0.9618, 0.8727], ["C", "2i", 0.4284, 0.6185, 0.5087], ["C", "2i", 0.4468, 0.0417, 0.1849], ["C", "2i", 0.4516, 0.7798, 0.9285], ["H", "2i", 0.0287, 0.8816, 0.5478], ["H", "2i", 0.0327, 0.422, 0.8224], ["H", "2i", 0.0859, 0.144, 0.9134], ["H", "2i", 0.0935, 0.7848, 0.958], ["H", "2i", 0.1702, 0.4793, 0.5782], ["H", "2i", 0.268, 0.914, 0.3054], ["H", "2i", 0.276, 0.6122, 0], ["H", "2i", 0.2815, 0.9947, 0.5961], ["H", "2i", 0.2899, 0.6452, 0.4693], ["H", "2i", 0.3125, 0.4004, 0.7305], ["H", "2i", 0.3127, 0.1625, 0.1875], ["H", "2i", 0.4348, 0.6031, 0.6194], ["H", "2i", 0.4417, 0.2424, 0.4891], ["O", "2i", 0.0027, 0.2642, 0.2967], ["O", "2i", 0.172, 0.9321, 0.3479], ["O", "2i", 0.3238, 0.3094, 0.0612], ["N", "2i", 0.2511, 0.7187, 0.9664], ["N", "2i", 0.4762, 0.8822, 0.237]]}}, "measured": ["Measured at 180 K: a = 5.029 Å, b = 5.440 Å, c = 18.754 Å, α = 93.06°, β = 94.81° and γ = 90.74° (Karki et al., CrystEngComm, 2009; COD 7200294). The relaxed volume is 7.1% smaller. In the measured cell, the relaxed fractional coordinates put every atom but H within 0.20 Å of its measured place, and every H within 0.36 Å. A measured place of H is often rough, above all where it was found with X-rays, which hardly see H and put it too near the atom that it is bonded to."], "notes_on_the_results": {"notes": ["DFT reaches this structure both by itself and after a learned potential has taken the relaxation's first steps. No distortion of lower symmetry was looked for, except any that an order of spins or orbitals brings, so the crystal may be unstable against one.", "Its volume ends 7% smaller than in the measured structure from which it began. The calculation leaves out thermal and zero-point expansion.", "The strongest bonds, judged by their lengths, form separate C₈H₁₄O₄ and C₆H₆ON₂ groups, and the shortest contact between those is H–N at 1.61 Å. Between atoms other than H it is O–N at 2.64 Å.", "No moments survive from a start with parallel spins.", "The band gap is indirect, from a point near k = (−0.06, 0.04, 0.22) to the zone-boundary point k = (0, 0.5, −0.5). The least direct gap lies at the zone-boundary point k = (0, 0.5, 0). Here k is in the reciprocal axes of the conventional cell."]}, "run_times": {"relaxation_and_ground_state": ["The learned potential PET-MAD, first guess at the structure, which DFT may not use (56 atoms): 33 s on 4 vCPUs (AMD EPYC).", "r²SCAN+rVV10 single point, 2 runs (56 atoms, 18 k-points, spin-polarised): 13 s each on 16 vCPUs (Intel Xeon).", "r²SCAN+rVV10 relaxation, 5 runs (56 atoms): from 18 s (12 k-points, 12 steps) to 75 s (18 k-points, 16 steps) on 16 vCPUs (Intel Xeon), summing to 3.0 min.", "r²SCAN+rVV10 single point with band energies, 2 runs (56 atoms, 24 k-points): 14 s (bands at 29 k-points) and 23 s (bands at 76 k-points) on 16 vCPUs (Intel Xeon).", "Together these used 66 vCPU-minutes."]}}